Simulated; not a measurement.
{"formula": "BaPd4Pt", "space_group": "Cmmm", "property": "electric field gradients and quadrupole couplings", "method": {"name": "r²SCAN", "program": "our DFT code", "known_error": "These runs use's own PAW data, which differ from the ground state's."}, "notes": ["The gradients are for atoms at rest. Vzz is the tensor's principal value of largest size. A coupling is the size of eQVzz/h, for the isotope's tabulated quadrupole moment Q (Stone, IAEA, INDC(NDS)-0833, 2021). A site's number counts its element's sites in the structure's order.", "Spin–orbit coupling is left out, which can move the gradients at and beside Pt. In our tests it moved some heavy elements' by next to nothing, and Bi's in Bi₂Se₃ by over half.", "We haven't compared a gradient at Pt with measurement, so the known error doesn't cover it."], "caution": "Some of these results are doubtful; see the notes after them.", "structure": {"cell": {"a": 5.573, "b": 9.49, "c": 4.374}, "sites": [["Ba", "2a", 0, 0, 0], ["Pd", "4f", 0.25, 0.25, 0.5], ["Pd", "4i", 0, 0.3363, 0], ["Pt", "2c", 0.5, 0, 0.5]], "relaxed_in": "r²SCAN", "starting_structure": "a guess, made by putting other elements into another crystal's structure, and relaxing or resizing it with learned potentials"}, "values": {"sites": {"Ba": {"Vzz_1e21_V_per_m2": 7.04, "asymmetry": 0.15, "isotope": "137Ba", "quadrupole_coupling_size_MHz": 40.2, "highest_NQR_line_MHz": 20.2}, "Pd1": {"Vzz_1e21_V_per_m2": -3.83, "asymmetry": 0.46, "isotope": "105Pd", "quadrupole_coupling_size_MHz": 61.1, "highest_NQR_line_MHz": 17.7}, "Pd2": {"Vzz_1e21_V_per_m2": -3.35, "asymmetry": 0.55, "isotope": "105Pd", "quadrupole_coupling_size_MHz": 53.5, "highest_NQR_line_MHz": 15.2}, "Pt": {"Vzz_1e21_V_per_m2": -10.7, "asymmetry": 0.9, "Vzz_axis": "along b"}}}, "ground_state": {"method": "r²SCAN", "program": "our DFT code", "energy_above_hull_meV_per_atom": 0, "magnetic_order": "none"}, "notes_on_the_results": {"notes": ["By Löwdin's projections in our DFT code, Pt's d orbitals hold 9.01 electrons, and dxy + dx²−y² − (dxz + dyz)/2 − dz² is +0.16, with z along the axis of Vzz. These counts move charge from anions to cations, so they compare only between sites with like neighbours, and to about 0.03 electron. A positive imbalance makes Vzz more positive, but uneven p orbitals, which aren't counted, often outweigh it.", "The gradient at Pd1, Pd2 and Pt is what is left of large parts that cancel. In our repeats of gradients over 0.3 × 10²¹ V/m² that passed our other checks, our DFT code's and VASP's sizes differed by over a quarter at 3 of 36 sites of Pd.", "At Ba, Pd1 and Pd2, a coarser mesh of k-points may change the gradient by up to a quarter, or by 0.04 × 10²¹ V/m² where it is small.", "Where the asymmetry is near 1, Vzz's sign and axis say little."]}, "run_times": {"this_property": ["Our DFT code, r²SCAN single point with electric field gradients (6 atoms, 3,744 k-points): 76 s on 4 vCPUs (Intel Xeon).", "Our DFT code, r²SCAN single point with electric field gradients on a coarser k-mesh as a check (6 atoms, 1,728 k-points): 81 s on 4 vCPUs (Intel Xeon).", "Our DFT code, r²SCAN single point (6 atoms, 756 k-points): 25 s on 4 vCPUs (AMD EPYC).", "Together these used 12 vCPU-minutes."]}}